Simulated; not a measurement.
{"material": "amorphous SiO₂/largely crystalline HfO₂ with an oxide layer of 50% La and 50% Na", "family": "dipole layers between amorphous silica and largely crystalline hafnia", "design": {"dopant": "Na", "codopant": "La", "share": 50}, "added_cations_1e14_per_cm2": {"La": 3.63, "Na": 3.63}, "method": "Learned potentials made this structure. NEP89 quenched the two films, and PET-MAD relaxed them, and then, with every mass set to 25 u, melted the middle of the stack at 5000 K, held it at 3200 K for 4.5 ps, cooled it to 1400 K in 9 ps and then to 100 K, and relaxed it. r²SCAN at 500 eV (PAW, Γ point, dipole correction) then relaxed it for up to 12 steps, towards 0.12 eV/Å. Atoms tagged 0 stayed where the potentials put them, and those tagged 2 moved as one body. The undoped stacks' and crystalline oxides' values were calculated beforehand in the DFT code, with the same PAW files. A threshold shift is the vacuum step of a blank, which is the same stack with a layer of HfO₂, less this stack's.", "check_against_measurements": "This method missed its check: for six elements, differences between mean shifts were 0.32 V off, where 0.25 was allowed and predicting no change gives 0.44. That supports a large change's direction, and not its size. The other quantities are unchecked. No measured shift was compared for Na.", "limits": "There is no silicon channel, gate metal or fixed charge, and the layer was put at the interface by hand. The potentials have no explicit long-range electrostatics. PET-MAD's energies favour large dipoles more than r²SCAN's do, so it probably exaggerates differences between layers. The slab's free faces can set its gap. The melt's height is fixed by an assumed volume for each oxide, which the added thickness mostly repeats.", "note": "This is one small glass. Its step scatters from glass to glass by 0.6 to 1.2 V, depending on the layer, so only the mean of many is a prediction. A state's shares are as the DFT code divides it among the atoms, and another division would give other shares.", "zero_of_the_shifts": "The blank only adds HfO₂ to HfO₂, which should shift nothing, yet its vacuum step lies 0.26 ± 0.05 V from that of the stack with no layer, for an unknown cause. So the zero of these shifts is unsure by about that much, and those from the blank were mostly more negative than the measured ones.", "threshold_shift_of_all_cells_V": {"mean": -1.167, "standard_error": 0.083, "cells": 125, "mean_from_the_stack_with_no_layer": -0.897}, "r2SCAN": {"vacuum_step_hafnia_less_silica_eV": -0.699, "slab_gap_eV": 3.437, "highest_filled_state_shares": {"Si": 0.03, "O": 0.94, "Hf": 0.0, "La": 0.0, "Na": 0.03}, "lowest_empty_state_shares": {"Si": 0.0, "O": 0.44, "Hf": 0.49, "La": 0.07, "Na": 0.0}, "threshold_shift_V": -0.263, "largest_force_left_eV_per_angstrom": 0.315, "dopants": {"La": {"effective_coordination_number": 4.8, "oxygen_bond_angstrom": 2.397, "share_of_its_oxygens_on_Si": 0.35, "share_of_its_oxygens_on_Hf": 0.8}, "Na": {"effective_coordination_number": 3.57, "oxygen_bond_angstrom": 2.361, "share_of_its_oxygens_on_Si": 0.79, "share_of_its_oxygens_on_Hf": 0.29}}, "Si_O_Si_bridges": 41, "oxygens_on_one_Si": 14, "O_O_bonds": 0}, "structure_from_the_learned_potentials": {"cell_angstrom": [10.5, 10.5, 29.0], "elements": "Si O Si O O Si Si O Si O O O O Si O Si O O O O Si O Si O O Si Si Si O O O O Si O O Si O O O Si O O O Si O Si O O O O O O O Si Si O O O O O O O Si Si Si O Si O O Si O O Hf Hf Hf Hf Hf O O O Hf Hf O Hf Hf O O O O O O Hf O O O O O O Hf Hf O Hf O O O O O O Hf O O O Hf O Hf O Hf Hf O O O O O Hf O Hf O O O O O Hf Hf O Hf Hf O O O O O O O O O La O Na La O O Na La Na O O O Na O La", "tags": "1111001010010000000001011110000101010010101000101011001100011111111100112221222221112211211212121111121211121212221211212212121212211221211121221111111111111111", "positions_angstrom": [[7.887, 5.155, 9.02], [7.705, 10.299, 13.046], [2.423, 2.083, 10.506], [10.032, 3.817, 11.831], [0.617, 8.298, 5.931], [5.634, 7.336, 8.612], [8.416, 3.928, 11.949], [6.863, 6.361, 9.061], [8.114, 8.012, 18.997], [8.092, 10.269, 8.007], [0.619, 5.64, 6.067], [5.13, 8.05, 9.942], [3.835, 1.949, 5.441], [0.667, 4.243, 6.897], [4.625, 6.351, 7.786], [8.202, 0.136, 6.413], [4.425, 3.103, 7.682], [7.179, 9.641, 5.601], [0.771, 4.534, 8.495], [8.822, 2.155, 8.642], [4.677, 1.736, 8.521], [5.866, 5.46, 14.622], [8.435, 2.931, 7.275], [2.855, 9.294, 9.547], [7.788, 2.447, 12.267], [7.505, 5.502, 14.632], [8.357, 0.91, 12.116], [1.352, 7.004, 6.527], [7.817, 1.752, 6.29], [5.42, 7.312, 5.439], [9.778, 3.491, 6.575], [0.715, 9.82, 10.884], [3.579, 0.453, 6.084], [2.098, 1.329, 11.91], [2.006, 3.444, 6.464], [3.647, 8.366, 10.704], [9.753, 10.49, 5.932], [1.272, 7.04, 8.16], [3.01, 6.952, 10.971], [5.799, 8.831, 6.006], [4.014, 9.24, 11.99], [2.869, 7.014, 5.978], [3.633, 3.28, 14.102], [7.788, 0.97, 9.056], [6.238, 1.427, 8.845], [0.658, 9.84, 6.429], [7.901, 4.428, 10.468], [2.009, 0.063, 5.874], [9.264, 5.998, 8.724], [0.725, 9.852, 8.038], [7.981, 0.454, 10.564], [8.343, 6.56, 18.32], [3.978, 0.544, 7.662], [3.627, 3.347, 6.287], [0.94, 4.565, 11.584], [1.61, 1.261, 9.382], [5.976, 8.555, 7.599], [4.214, 4.76, 5.688], [7.401, 4.099, 7.798], [7.972, 4.875, 13.157], [1.182, 10.173, 13.703], [3.978, 2.028, 9.989], [2.577, 4.486, 14.299], [0.349, 5.988, 9.067], [0.859, 0.248, 12.248], [8.133, 6.963, 14.806], [1.479, 10.114, 9.448], [1.572, 4.104, 15.534], [4.566, 9.791, 5.523], [4.319, 6.324, 6.183], [2.001, 3.638, 10.71], [0.596, 5.881, 10.656], [6.928, 4.449, 22.029], [9.515, 2.696, 23.127], [4.265, 9.698, 23.12], [1.501, 4.648, 17.447], [9.517, 9.696, 23.125], [8.368, 0.949, 23.553], [5.519, 6.197, 21.544], [2.797, 6.198, 21.74], [1.681, 4.449, 22.031], [4.673, 6.546, 15.94], [6.166, 2.173, 17.462], [10.15, 2.908, 19.373], [9.514, 6.195, 23.127], [5.559, 4.452, 23.504], [6.735, 8.153, 19.817], [1.364, 4.584, 19.731], [0.308, 7.951, 23.493], [0.943, 9.644, 17.613], [6.475, 4.292, 19.674], [1.681, 7.949, 22.024], [1.084, 2.515, 17.843], [8.367, 4.449, 23.555], [8.408, 2.754, 18.268], [0.308, 4.444, 23.501], [6.045, 10.001, 17.639], [4.144, 7.829, 19.165], [2.386, 8.007, 17.984], [2.756, 1.381, 18.452], [3.491, 9.913, 18.188], [6.93, 7.944, 22.025], [5.403, 0.6, 14.941], [2.794, 2.701, 21.744], [9.462, 0.896, 19.321], [3.782, 3.196, 18.579], [2.984, 1.014, 16.374], [0.27, 2.691, 21.545], [5.554, 2.469, 19.373], [8.049, 6.195, 21.733], [5.634, 8.285, 15.558], [5.515, 2.707, 21.544], [6.931, 0.949, 22.025], [2.794, 9.7, 21.732], [0.051, 9.707, 19.43], [5.557, 0.95, 23.492], [7.85, 0.816, 17.952], [4.474, 9.944, 16.293], [8.368, 7.942, 23.553], [10.023, 4.571, 17.823], [8.044, 2.7, 21.739], [3.118, 7.952, 23.55], [1.457, 0.807, 19.904], [4.265, 2.7, 23.13], [1.472, 8.09, 19.888], [1.679, 0.948, 22.026], [9.4, 7.982, 20.011], [3.118, 0.947, 23.551], [3.189, 5.973, 17.432], [0.267, 9.7, 21.54], [5.559, 7.949, 23.496], [5.12, 9.633, 19.451], [7.76, 4.651, 17.887], [3.117, 4.452, 23.561], [4.266, 6.199, 23.129], [10.266, 6.083, 19.493], [5.517, 9.694, 21.537], [6.765, 0.832, 19.847], [9.126, 4.524, 20.061], [5.843, 5.546, 17.362], [0.274, 6.194, 21.546], [8.83, 0.592, 16.177], [0.308, 0.944, 23.499], [8.041, 9.696, 21.743], [7.811, 4.386, 15.826], [4.482, 5.613, 19.389], [4.24, 0.987, 19.843], [3.783, 0.586, 13.239], [5.574, 2.867, 15.307], [3.215, 8.318, 16.123], [0.839, 6.63, 17.807], [3.45, 5.218, 9.677], [0.694, 0.763, 15.853], [2.625, 7.565, 13.199], [3.282, 5.905, 14.633], [8.552, 9.261, 18.079], [1.641, 4.882, 12.978], [6.255, 9.29, 11.58], [9.953, 1.059, 12.332], [7.683, 9.178, 15.15]]}, "structure_after_r2SCAN": {"cell_angstrom": [10.5, 10.5, 29.0], "elements": "Si O Si O O Si Si O Si O O O O Si O Si O O O O Si O Si O O Si Si Si O O O O Si O O Si O O O Si O O O Si O Si O O O O O O O Si Si O O O O O O O Si Si Si O Si O O Si O O Hf Hf Hf Hf Hf O O O Hf Hf O Hf Hf O O O O O O Hf O O O O O O Hf Hf O Hf O O O O O O Hf O O O Hf O Hf O Hf Hf O O O O O Hf O Hf O O O O O Hf Hf O Hf Hf O O O O O O O O O La O Na La O O Na La Na O O O Na O La", "tags": "1111001010010000000001011110000101010010101000101011001100011111111100112221222221112211211212121111121211121212221211212212121212211221211121221111111111111111", "positions_angstrom": [[7.909, 5.185, 8.949], [7.858, 10.362, 13.048], [2.43, 2.182, 10.414], [10.18, 3.796, 11.682], [0.617, 8.298, 5.931], [5.634, 7.336, 8.612], [8.575, 3.957, 11.793], [6.863, 6.361, 9.061], [8.433, 8.52, 18.51], [8.092, 10.269, 8.007], [0.619, 5.64, 6.067], [5.062, 7.917, 9.976], [3.835, 1.949, 5.441], [0.667, 4.243, 6.897], [4.625, 6.351, 7.786], [8.202, 0.136, 6.413], [4.425, 3.103, 7.682], [7.179, 9.641, 5.601], [0.771, 4.534, 8.495], [8.822, 2.155, 8.642], [4.677, 1.736, 8.521], [6.197, 5.987, 14.143], [8.435, 2.931, 7.275], [2.902, 9.384, 9.529], [7.873, 2.546, 12.297], [7.828, 5.875, 14.245], [8.428, 0.98, 12.094], [1.352, 7.004, 6.527], [7.817, 1.752, 6.29], [5.42, 7.312, 5.439], [9.778, 3.491, 6.575], [0.724, 9.915, 10.807], [3.579, 0.453, 6.084], [2.102, 1.452, 11.841], [2.006, 3.444, 6.464], [3.709, 8.564, 10.752], [9.753, 10.49, 5.932], [1.272, 7.04, 8.16], [2.948, 7.325, 11.342], [5.799, 8.831, 6.006], [4.242, 9.583, 11.853], [2.869, 7.014, 5.978], [4.089, 3.81, 13.337], [7.788, 0.97, 9.056], [6.238, 1.427, 8.845], [0.658, 9.84, 6.429], [7.973, 4.376, 10.348], [2.009, 0.063, 5.874], [9.272, 6.025, 8.646], [0.725, 9.852, 8.038], [8.046, 0.542, 10.569], [8.712, 7.16, 17.68], [3.978, 0.544, 7.662], [3.627, 3.347, 6.287], [1.027, 4.658, 11.443], [1.634, 1.338, 9.295], [5.976, 8.555, 7.599], [4.214, 4.76, 5.688], [7.401, 4.099, 7.798], [8.191, 5.068, 12.859], [1.186, 10.218, 13.584], [4.01, 2.005, 10.01], [2.946, 4.809, 13.896], [0.354, 6.002, 9.018], [0.898, 0.333, 12.146], [8.606, 7.252, 14.344], [1.521, 10.182, 9.397], [2.162, 4.254, 15.204], [4.566, 9.791, 5.523], [4.319, 6.324, 6.183], [2.124, 3.754, 10.607], [0.601, 5.979, 10.599], [7.205, 4.942, 21.476], [9.792, 3.189, 22.575], [4.542, 10.191, 22.568], [1.896, 5.074, 17.022], [9.794, 10.188, 22.572], [8.645, 1.442, 23.0], [5.796, 6.69, 20.992], [3.074, 6.691, 21.187], [1.958, 4.942, 21.479], [4.987, 7.029, 15.443], [6.397, 2.61, 16.926], [10.392, 3.432, 18.856], [9.791, 6.688, 22.574], [5.836, 4.945, 22.951], [7.023, 8.632, 19.262], [1.684, 5.11, 19.21], [0.586, 8.444, 22.941], [1.263, 10.151, 17.102], [6.744, 4.782, 19.147], [1.958, 8.442, 21.471], [1.34, 2.974, 17.407], [8.644, 4.942, 23.003], [8.658, 3.286, 17.766], [0.585, 4.937, 22.949], [6.395, 10.435, 17.028], [4.404, 8.366, 18.676], [2.682, 8.528, 17.438], [3.03, 1.829, 17.894], [3.845, 10.401, 17.581], [7.207, 8.437, 21.473], [5.55, 1.138, 14.324], [3.071, 3.194, 21.191], [9.746, 1.423, 18.811], [4.004, 3.703, 18.041], [3.222, 1.475, 15.837], [0.547, 3.184, 20.993], [5.781, 2.97, 18.819], [8.326, 6.688, 21.181], [5.975, 8.758, 14.927], [5.793, 3.2, 20.992], [7.209, 1.442, 21.473], [3.071, 10.192, 21.18], [0.341, 10.235, 18.897], [5.834, 1.443, 22.94], [8.13, 1.363, 17.444], [4.791, 10.422, 15.681], [8.645, 8.435, 23.0], [10.383, 5.069, 17.297], [8.321, 3.193, 21.186], [3.395, 8.445, 22.998], [1.772, 1.229, 19.368], [4.542, 3.193, 22.577], [1.72, 8.525, 19.318], [1.956, 1.441, 21.473], [9.688, 8.469, 19.53], [3.395, 1.44, 22.999], [3.516, 6.46, 16.936], [0.544, 10.193, 20.987], [5.836, 8.442, 22.944], [5.436, 10.138, 18.875], [8.068, 5.214, 17.48], [3.394, 4.945, 23.008], [4.544, 6.692, 22.577], [10.639, 6.643, 18.909], [5.794, 10.187, 20.984], [7.019, 1.331, 19.294], [9.373, 5.122, 19.441], [6.201, 6.199, 16.903], [0.551, 6.687, 20.994], [9.112, 1.126, 15.705], [0.585, 1.437, 22.947], [8.318, 10.189, 21.191], [8.067, 4.788, 15.449], [4.774, 6.151, 18.882], [4.51, 1.465, 19.275], [4.389, 1.212, 12.385], [6.01, 3.261, 14.688], [3.559, 8.752, 15.57], [1.186, 7.113, 17.202], [4.129, 5.47, 11.287], [0.957, 1.428, 15.312], [2.435, 8.204, 13.39], [3.571, 6.265, 14.203], [8.876, 9.8, 17.625], [1.743, 5.05, 12.801], [6.195, 8.903, 12.483], [10.024, 1.187, 12.283], [8.247, 9.345, 15.111]]}, "run_times": ["melt and quench of 2 cells with the learned potential PET-MAD, 64 runs (160 atoms): 2,275 to 6,032 s each on 4 vCPUs (AMD EPYC, Intel Xeon).", "r²SCAN relaxation, 125 runs (160 atoms): 146 to 963 s each on 16 vCPUs (AMD EPYC, Intel Xeon).", "HSE06 single point, 4 runs (160 atoms): 442 to 851 s each on 16 vCPUs (AMD EPYC, Intel Xeon)."]}